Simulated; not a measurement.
{"formula": "NaAgMnI4", "space_group": "I-4", "property": "electric field gradients and quadrupole couplings", "method": {"name": "r²SCAN+U+rVV10 (U = 1.7 eV on Mn)", "program": "dft", "known_error": "In our tests on 74 crystals, none a known magnet or with a U, 83 quadrupole couplings lay typically 10% from the measured ones, but small ones can be far off, and in four salts with nearly degenerate d orbitals Fe's Mössbauer splittings were mostly 1.6 to 3 times too large."}, "notes": ["The gradients are for atoms at rest. Vzz is the tensor's principal value of largest size. A coupling is the size of eQVzz/h, for the isotope's tabulated quadrupole moment Q (Stone, IAEA, INDC(NDS)-0833, 2021).", "Spin–orbit coupling is left out, which can move the gradients at and beside I. In our tests it moved some heavy elements' by next to nothing, and Bi's in Bi₂Se₃ by over half.", "The gradients are those of the magnetic state, whose order, uneven filling of the orbitals or slight distortion can give a site a gradient or an asymmetry that the structure's symmetry forbids. Where it makes a site's atoms differ, the largest is given. An NQR line leaves out the hyperfine field of that order, which would split it.", "The remaining notes are on the crystal's structure and ground state.", "In our tests on five chlorides and bromides, the gap in r²SCAN with a U was up to 1.5 eV too narrow.", "With spin–orbit coupling a gap in r²SCAN+U+rVV10 is usually too narrow, so it needn't be nearer the real one than the gap without.", "r²SCAN+U+rVV10 can choose the wrong magnetic order, or give one to a crystal that really has none."], "caution": "Some of these results are doubtful; see the notes after them.", "structure": {"cell": {"a": 6.698, "c": 11.973}, "sites": [["Na", "2a", 0, 0, 0], ["Ag", "2c", 0, 0.5, 0.25], ["Mn", "2b", 0, 0, 0.5], ["I", "8g", 0.2169, 0.2425, 0.6358]], "relaxed_in": "r²SCAN+U+rVV10 (U = 1.7 eV on Mn)", "starting_structure": "a calculated one, made by putting other elements into a structure from the Materials Project or the Crystallography Open Database and relaxing it with the learned potential PET-OMat"}, "values": {"sites": {"Na": {"Vzz_1e21_V_per_m2": 0.35, "asymmetry": 0.0, "isotope": "23Na", "quadrupole_coupling_size_MHz": 0.88, "highest_NQR_line_MHz": 0.44}, "Ag": {"Vzz_1e21_V_per_m2": 2.55, "asymmetry": 0.0}, "Mn": {"Vzz_1e21_V_per_m2": -0.34, "asymmetry": 0.0, "isotope": "55Mn", "quadrupole_coupling_size_MHz": 2.7, "highest_NQR_line_MHz": 0.81}, "I": {"Vzz_1e21_V_per_m2": -18.8, "asymmetry": 0.95, "Vzz_axis": "at 83° to its shortest bond (to Mn)", "isotope": "127I", "quadrupole_coupling_size_MHz": 313, "highest_NQR_line_MHz": 83.5}}}, "ground_state": {"method": "r²SCAN+U+rVV10", "program": "dft", "energy_above_hull_meV_per_atom": 67, "magnetic_order": "ferromagnetic", "kind_of_order_is_decided_in_this_method": false}, "notes_on_the_results": {"notes": ["By Löwdin's projections, I's p orbital along the axis of Vzz holds 1.93 electrons, and the two across it 1.82 each on average. These counts move charge from anions to cations, so they compare only between sites with like neighbours, and to about 0.03 electron. In our tests an imbalance of under 0.2 electron followed the gradient poorly.", "Where the asymmetry is near 1, Vzz's sign and axis say little.", "The remaining notes are on the crystal's structure and ground state.", "The magnetic order is undecided, since the lowest states are too close to rank with confidence.", "The gap depends on the order: in r²SCAN+U+rVV10 and on the same k-points, another state, with opposed spins and no net moment, has a gap that is 0.29 eV wider."]}, "run_times": {"this_property": ["r²SCAN+U+rVV10 single point with electric field gradients (7 atoms, 144 k-points, spin-polarised): 3.2 min on 4 vCPUs (Intel Xeon).", "r²SCAN+U+rVV10 single point (7 atoms, 144 k-points, spin-polarised): 2.2 min on 4 vCPUs (Intel Xeon).", "Together these used 22 vCPU-minutes."]}}